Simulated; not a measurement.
{"formula": "HfTi2Bi", "space_group": "P4/mmm", "property": "magnetic ground state among collinear orders", "method": {"name": "r²SCAN", "program": "dft", "known_error": "On metals with no moment on V to Ni or in an f shell in our tests, it told rightly whether a magnet has a net moment or is an antiferromagnet in 4 of 7, gave moments to 7 of 18 that have no magnetic order, and made weak magnets' moments several times too large. Its competing phases and elements may have used any of our builds. Put on one zero, their energies agreed within 0.13 meV per atom in nine of ten, but about one magnetic run in fifty ended in another state."}, "notes": ["The moments are spins alone, and a site's is that within a sphere whose radius is about 0.4 of its atom's shortest bond.", "The values with spin–orbit coupling rest on a further run, with no atom moved and the spins started along c. All the others leave it out.", "r²SCAN can give a metal moments that are too large, or that the real one lacks, and can choose the wrong order."], "caution": "Some of these results are doubtful; see the notes after them.", "values": {"magnetic_order": "antiferromagnetic", "kind_of_order_is_decided_in_this_method": true, "net_moment_μB_per_formula_unit": 0.0, "site_moments_μB": {"Ti": [1.06, -1.06]}, "with_spin_orbit": {"sizes_of_spin_moments_μB": {"Ti": 1.07}}, "without_it_on_the_same_k_points": {"sizes_of_spin_moments_μB": {"Ti": 1.06}}, "list_of_orders": [{"order": "the ground state's order (spins opposed in all of the Ti–Ti pairs at 3.24 Å and all at 3.82 Å)", "energy_meV_per_magnetic_atom": -75}, {"order": "spins opposed in none of the Ti–Ti pairs at 3.24 Å and all at 3.82 Å", "energy_meV_per_magnetic_atom": -31}, {"order": "parallel spins (0.2 μB on Hf and 0.4 μB on Ti)", "energy_meV_per_magnetic_atom": 0}, {"order": "spins opposed in half of the Ti–Ti pairs at 3.24 Å and all at 3.82 Å (0.8 μB on Ti)", "energy_meV_per_magnetic_atom": 3.2}]}, "structure": {"cell": {"a": 4.579, "c": 3.819}, "sites": [["Hf", "1a", 0, 0, 0], ["Ti", "2e", 0, 0.5, 0.5], ["Bi", "1c", 0.5, 0.5, 0]], "relaxed_in": "r²SCAN", "starting_structure": "a calculated one from the Alexandria database"}, "ground_state": {"method": "r²SCAN", "program": "dft", "energy_above_hull_meV_per_atom": 63}, "notes_on_the_results": {"notes": ["By their coarse meshes of k-points, the list's energies can be several meV off.", "Spins are opposed in all of the Ti–Ti pairs at 3.24 Å and in all at 3.82 Å.", "This is the lowest state found from 16 collinear starts. The list's distances and energies, per Ti, are from rougher runs with fewer k-points, on one structure close to the final one. With the two compared states relaxed and with the full k-points, this state lies 64 meV per Ti below parallel spins. The list leaves out further states, from +5.7 up."]}}